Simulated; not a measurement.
{"formula": "C5H4BrClCuN", "space_group": "P2_1/c", "property": "spin–orbit splittings at the band edges", "method": {"name": "r²SCAN with spin–orbit coupling", "program": "dft", "known_error": "In our tests on 11 semiconductors with no atom heavier than tellurium, r²SCAN's split-off energies were typically 5% under the measured ones (in Carrier and Wei, arXiv:cond-mat/0403409), while its gaps are usually too narrow, and its spin splittings have had only one test against measurement (Sakano et al., arXiv:1205.3005)."}, "notes": ["The bands, and so the gap, were made self-consistent with spin–orbit coupling, with no atom moved.", "The crystal has an inversion, which with time reversal keeps every level twofold, so no band's spins are split.", "Coordinates of k are in the reciprocal axes of the conventional cell.", "The remaining notes are on the crystal's structure and ground state.", "r²SCAN binds monovalent Cu in halides too weakly against divalent Cu and the metal, by 0.3 to 0.5 eV for each Cu atom in our tests against measurement. So it makes the real CuCl, CuBr and CuI unstable, and halides with less Cu too stable.", "r²SCAN+rVV10 puts Cu's and Ag's filled d levels too high, so such a compound's gap is typically 0.6 to 1.1 eV too narrow, and can close."], "structure": {"cell": {"a": 8.698, "b": 3.774, "c": 20.708, "beta": 102.28}, "sites": [["N", "4e", 0.1947, 0.0638, 0.1591], ["H", "4e", 0.0419, 0.6547, 0.5783], ["H", "4e", 0.3635, 0.2724, 0.2346], ["H", "4e", 0.4154, 0.6888, 0.3241], ["H", "4e", 0.472, 0.0913, 0.9357], ["Cu", "4e", 0.026, 0.136, 0.2092], ["C", "4e", 0.1631, 0.5812, 0.5986], ["C", "4e", 0.2803, 0.6378, 0.5636], ["C", "4e", 0.344, 0.1567, 0.1856], ["C", "4e", 0.4348, 0.9545, 0.0907], ["C", "4e", 0.4659, 0.1071, 0.1531], ["Br", "4e", 0.1583, 0.1249, 0.3277], ["Cl", "4e", 0.2305, 0.68, 0.9852]], "relaxed_in": "r²SCAN+rVV10", "starting_structure": "a measured one from the Crystallography Open Database"}, "values": {"r²SCAN_gap_without_the_coupling_eV": 1.6, "r²SCAN_gap_with_the_coupling_eV": 1.59, "valence_top_at": "Γ", "conduction_bottom_at": "zone-boundary point k = (0, 0.5, 0)", "valence_spin_splitting_meV": 0, "valence_spin_splitting_coefficient_α_eV_Å": 0, "conduction_spin_splitting_meV": 0, "conduction_spin_splitting_coefficient_α_eV_Å": 0}, "ground_state": {"method": "r²SCAN+rVV10", "program": "dft", "energy_above_hull_meV_per_atom": 286, "magnetic_order": "none"}, "notes_on_the_results": {"notes": ["Without the coupling, neither edge is a threefold level that lies clear of the other bands, so no split-off energy is given.", "The remaining notes are on the crystal's structure and ground state.", "Its volume ends 6% smaller than in the measured structure from which it began. The calculation leaves out thermal and zero-point expansion."]}, "run_times": {"this_property": ["r²SCAN single point, 2 runs (52 atoms): 10 s (18 k-points) and 14 s (64 k-points) on 16 vCPUs (AMD EPYC).", "r²SCAN single point with band energies, 3 runs (52 atoms, 18 k-points): from 14 s (bands at 20 k-points) to 27 s (bands at 66 k-points) on 16 vCPUs (AMD EPYC), summing to 63 s.", "r²SCAN+SOC single point with band energies (52 atoms, 18 k-points, with a search for the band edges over many further k-points): 26 s on 16 vCPUs (AMD EPYC).", "Together these used 30 vCPU-minutes."]}}